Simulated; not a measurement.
{"formula": "DyTa7O19", "space_group": "P-6c2", "property": "electric field gradients and quadrupole couplings", "method": {"name": "r²SCAN", "program": "our DFT code", "known_error": "In our tests on 74 crystals, 83 quadrupole couplings of various elements lay typically 10% from the measured ones, and within 25% four times in five, though small ones can be far off."}, "notes": ["The gradients are for atoms at rest. Vzz is the tensor's principal value of largest size. A coupling is the size of eQVzz/h, for the isotope's tabulated quadrupole moment Q (Stone, IAEA, INDC(NDS)-0833, 2021). A site's number counts its element's sites in the structure's order.", "Spin–orbit coupling is left out, which can move the gradients at and beside Ta. In our tests it moved some heavy elements' by next to nothing, and Bi's in Bi₂Se₃ by over half.", "Any hyperfine field from the 4f moments of Dy is left out.", "The remaining notes are on the crystal's structure and ground state.", "Dy is calculated as trivalent, with its 4f electrons held in the core, so their moment and levels are left out. Its PAW file is pslibrary's, regenerated with an added f projector that was set by agreement with VASP.", "The gap in r²SCAN is usually too narrow, but the 4f levels that are left out, above all Pr's and Tb's, can really lie inside a wide gap, and make the real one narrower still.", "With spin–orbit coupling a gap in r²SCAN is usually too narrow, so it needn't be nearer the real one than the gap without.", "The ground state's values with spin–orbit coupling are our DFT code's without it, plus the changes that VASP finds in r²SCAN, since our DFT code can't add it with our PAW files that hold 4f electrons in the core."], "caution": "Some of these results are doubtful; see the notes after them.", "structure": {"cell": {"a": 6.21, "c": 19.89}, "sites": [["Dy", "2a", 0, 0, 0], ["Ta", "2c", "1/3", "2/3", 0], ["Ta", "12l", 0.0268, 0.3333, 0.1557], ["O", "4g", 0, 0, 0.1309], ["O", "4h", "1/3", "2/3", 0.1663], ["O", "6k", 0.0448, 0.2897, 0.25], ["O", "12l", 0.0963, 0.3776, 0.0558], ["O", "12l", 0.4204, 0.0869, 0.6533]], "relaxed_in": "r²SCAN", "starting_structure": "a calculated one from the Materials Project"}, "values": {"sites": {"Dy": {"Vzz_1e21_V_per_m2": null}, "Ta1": {"Vzz_1e21_V_per_m2": 3.58, "asymmetry": 0.0, "isotope": "181Ta", "quadrupole_coupling_size_MHz": 275, "highest_NQR_line_MHz": 58.8}, "Ta2": {"Vzz_1e21_V_per_m2": 30.5, "asymmetry": 0.23, "isotope": "181Ta", "quadrupole_coupling_size_MHz": 2339, "highest_NQR_line_MHz": 498}, "O1": {"Vzz_1e21_V_per_m2": -0.88, "asymmetry": 0.0, "Vzz_axis": "along c", "isotope": "17O", "quadrupole_coupling_size_MHz": 0.547, "highest_NQR_line_MHz": 0.164}, "O2": {"Vzz_1e21_V_per_m2": -2.51, "asymmetry": 0.0, "Vzz_axis": "along c", "isotope": "17O", "quadrupole_coupling_size_MHz": 1.55, "highest_NQR_line_MHz": 0.466}, "O3": {"Vzz_1e21_V_per_m2": -2.46, "asymmetry": 0.87, "Vzz_axis": "at right angles to c", "isotope": "17O", "quadrupole_coupling_size_MHz": 1.53, "highest_NQR_line_MHz": 0.412}, "O4": {"Vzz_1e21_V_per_m2": -2.12, "asymmetry": 0.32, "Vzz_axis": "at 79° to its shortest bond (to Ta)", "isotope": "17O", "quadrupole_coupling_size_MHz": 1.31, "highest_NQR_line_MHz": 0.386}, "O5": {"Vzz_1e21_V_per_m2": 2.79, "asymmetry": 0.42, "Vzz_axis": "at 13° to its shortest bond (to Ta)", "isotope": "17O", "quadrupole_coupling_size_MHz": 1.73, "highest_NQR_line_MHz": 0.501}}}, "ground_state": {"method": "r²SCAN", "program": "our DFT code", "energy_above_hull_meV_per_atom": 0, "magnetic_order_without_4f_moments": "none"}, "notes_on_the_results": {"notes": ["In 10²¹ V/m², Vzz comes out as +1.73 (asymmetry 0.00) at Dy. That isn't given as a value, since the 4f electrons are frozen as a round shell, which leaves out their own gradient.", "By Löwdin's projections, O2's p orbital along the axis of Vzz holds 1.71 electrons, and the two across it 1.63 each on average; O3's p orbital along the axis of Vzz holds 1.67 electrons, and the two across it 1.62 each on average; O5's p orbital along the axis of Vzz holds 1.59 electrons, and the two across it 1.68 each on average. These counts move charge from anions to cations, so they compare only between sites with like neighbours, and to about 0.03 electron. In our tests an imbalance of under 0.2 electron followed the gradient poorly.", "Where the asymmetry is near 1, Vzz's sign and axis say little.", "The remaining notes are on the crystal's structure and ground state.", "The ground state's band edges weren't searched for again with spin–orbit coupling, so its gap with that may be too wide."]}, "run_times": {"this_property": ["Our DFT code, r²SCAN single point with electric field gradients (54 atoms, 72 k-points): 32 s on 16 vCPUs (Intel Xeon).", "Our DFT code, r²SCAN single point (54 atoms, 72 k-points): 81 s on 16 vCPUs (Intel Xeon).", "Together these used 30 vCPU-minutes."]}}